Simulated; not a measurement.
{"series": "A molecule parts over two of the surface's atoms (the proton's relay: none; the surface: fluorinated rutile GeO₂(110), with 5.6 terminal F and 5.6 bridging F per nm²; the site: 1; the cation's halogens: F; the atoms to which its halves are drawn: Ge and O)", "what_changes": "the etchant", "about": "These values are gathered from the members' own records, and the series may have further members that aren't given here. A pair of members is compared in the methods that have both. The methods disagree on it if two put it in opposite orders, each by more than any stated margin, and it's otherwise too close to tell if one is within that margin. Signs are counted likewise. A percentage is null where the mean size is within the margin. Agreement between methods doesn't show that they're right.", "quantities": [{"quantity": "the adsorption energy, in eV", "methods_and_checks": ["Plane-wave PAW DFT on slabs in VASP 6.6.1, with no zero-point terms. A learned potential proposed the structures, r²SCAN+rVV10 converged them, and any other method is a single point on those. This sort of step hasn't been checked against measurements. Where 17 saddles from the same search were set against experiments, mostly for small molecules on silicon and metals, r²SCAN+rVV10's energy from the gas was off by 0.38 eV on average (70% of their mean size), and too low in 16. These checks, and any counts of repeated searches, are from calculations in our DFT code, another code. The quickest 26 of 28 steps that were searched afresh in both codes had the same sort of outcome, though in one a search found only a part of the path. Their r²SCAN+rVV10 barriers and other energies differed by a mean 0.018 eV (under 2%), and by at most 0.05 eV but for two reaction energies (0.13 and 0.28 eV), whose searches probably found different products. The other 2 weren't compared. RPBE has no dispersion term, so can put a state that dispersion binds, as it does a large adsorbed molecule, far too high. The methods' agreement is therefore also counted without it."], "members": [{"member": "HCl", "note": "Its own record lists a doubt.", "r²SCAN+rVV10": -0.28, "HSE06-D3(BJ)": -0.27, "rev-vdW-DF2": -0.23, "RPBE": 0.03}, {"member": "HF", "note": "Its own record lists a doubt.", "r²SCAN+rVV10": -0.36, "HSE06-D3(BJ)": -0.28, "rev-vdW-DF2": -0.26, "RPBE": -0.01}], "agreement": {"margin": 0.03, "all methods but RPBE": {"on_each_member's_sign": {"agree": 2, "disagree": 0}, "on_each_pair's_order": {"agree": 0, "disagree": 0, "too_close_to_tell": 1}}, "all methods": {"on_each_member's_sign": {"agree": 0, "disagree": 0, "too_close_to_tell": 2}, "on_each_pair's_order": {"agree": 0, "disagree": 0, "too_close_to_tell": 1}}, "HSE06-D3(BJ) against r²SCAN+rVV10": {"on_each_member's_sign": {"agree": 2, "disagree": 0}, "on_each_pair's_order": {"agree": 0, "disagree": 0, "too_close_to_tell": 1}, "mean_difference": 0.045, "mean_absolute_difference_as_percent_of_the_mean_size": 14.1, "mean_absolute_difference_in_changes_between_members_as_percent_of_their_mean_size": 87.5}, "rev-vdW-DF2 against r²SCAN+rVV10": {"on_each_member's_sign": {"agree": 2, "disagree": 0}, "on_each_pair's_order": {"agree": 0, "disagree": 0, "too_close_to_tell": 1}, "mean_difference": 0.075, "mean_absolute_difference_as_percent_of_the_mean_size": 23.4, "mean_absolute_difference_in_changes_between_members_as_percent_of_their_mean_size": 62.5}, "RPBE against r²SCAN+rVV10": {"on_each_member's_sign": {"agree": 0, "disagree": 0, "too_close_to_tell": 2}, "on_each_pair's_order": {"agree": 1, "disagree": 0}, "mean_difference": 0.33, "mean_absolute_difference_as_percent_of_the_mean_size": 103.1, "mean_absolute_difference_in_changes_between_members_as_percent_of_their_mean_size": 50.0}}}]}